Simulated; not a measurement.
{"series": "Ir(CH2CHCH2)3* + O* → Ir(CH2CHCH2)2(CH2CCH2)* + OH* on Ir(111)", "what_changes": "the layer that covers the face", "about": "These values are gathered from the members' own records, and the series may have further members that aren't given here. A pair of members is compared in the methods that have both. The methods disagree on it if two put it in opposite orders, each by more than any stated margin, and it's otherwise too close to tell if one is within that margin. Signs are counted likewise. A percentage is null where the mean size is within the margin. Agreement between methods doesn't show that they're right.", "quantities": [{"quantity": "the top above the reactants, in eV", "methods_and_checks": ["Plane-wave PAW DFT. rev-vdW-DF2 made the structures and vibrations, from starts that learned potentials proposed, and r²SCAN+rVV10, optB88-vdW and RPBE are single points on those structures. optB88-vdW is close kin to rev-vdW-DF2, so their agreement shows little. RPBE has no dispersion, so it binds large fragments too weakly, to the slab and to each other. A star marks what is adsorbed. Energies are electronic, with no zero-point energy unless they say so. PET-MAD ran with D3 dispersion. A covered cell keeps its whole layer, and no barrier to getting through that is counted. Against 15 barriers of small molecules on Ru, Rh, Ir and NiAl, derived from measurements (three are those of functionals that match molecular beams, one of them RPBE), the mean absolute error was 0.41 eV (46% of the mean size) in rev-vdW-DF2, 0.50 (55%) in r²SCAN+rVV10, 0.35 (39%) in optB88-vdW and 0.16 (18%) in RPBE. On average rev-vdW-DF2 put the 7 from the gas 0.56 eV (77%) too low, the 5 splittings on the surface 0.29 eV (31%) too low and the 3 recombinations 0.28 eV (22%) too high. In rev-vdW-DF2, 29 differences between them of over 0.2 eV (0.87 on average) were 58% off, and 86% had the right sign. So rev-vdW-DF2 missed our pass mark (0.2 eV and 25%, with differences under 50% off and 85% right in sign). RPBE met it. Trends between faces are barely tested. No measured case had a halogen, a precursor or a large ligand, or was on Mo or a silicide. That check is of clean faces. Among spectators only two values were checked, water's binding among O on Ru and CO's barrier to burning among O on Rh (with 0.44 of a layer, against the measured 0.5), and the mean absolute error was 0.18 eV (20% of the mean size) in rev-vdW-DF2, 0.33 (37%) in r²SCAN+rVV10, 0.18 (21%) in optB88-vdW and 0.27 (30%) in RPBE. These are too few for a pass."], "members": [{"member": "none", "r²SCAN+rVV10": 1.3, "optB88-vdW": 1.24, "RPBE": 1.36}, {"member": "O*, 8 in the cell, or 5.0 a nm²", "rev-vdW-DF2": 0.9, "r²SCAN+rVV10": 0.97, "optB88-vdW": 0.89, "RPBE": 1.1}, {"member": "O*, 12 in the cell, or 7.4 a nm²", "note": "Its own record lists doubts.", "rev-vdW-DF2": 0.55, "r²SCAN+rVV10": 0.45, "optB88-vdW": 0.64, "RPBE": 1.05}]}]}